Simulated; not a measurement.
{"formula": "Ti3GeO8", "space_group": "C222", "property": "point defect", "of": {"defect": "N on O's site", "site": ["O", "4g", 0, 0.2047, 0]}, "method": {"name": "r²SCAN supercell at one k-point, searched from several starting structures in PBEsol, relaxed in VASP, given its energies by single points in our DFT code, corrected for its size, and set against HSE06's band edges", "program": "VASP 6.6.1 for the supercells' structures, with our DFT code for their energies, our DFT code for the band edges and the permittivity, and pydefect 0.10.1 for the correction", "known_error": "Twenty-four acceptors' levels were 0.26 eV from measured ones on average, and mostly too deep; formation energies were 0.5 eV off for Schottky and Frenkel pairs, nearly all in halides, and a like calculation of neutral oxygen vacancies was 0.8 eV off. All those tests but the oxygen vacancies' had VASP's energies for the supercells, and not our DFT code's. The cells weren't relaxed again in our DFT code, which would usually change the energies only slightly. A capture's relaxation and emission peak are more sensitive to that."}, "notes": ["No charge more positive than +3 was calculated, though it may reach one, so a level may be missing, and the formation energy too high. Only the nearest neighbours are listed, so longer bonds may be left out. In such a compound of Ti, HSE06's gap may be too wide as well as too narrow, and the levels' depths err with it. The edges' error also passes into the formation energies of charged states, and of those with a shallow or localised carrier.", "The remaining notes are on the crystal's structure and ground state.", "The gap in r²SCAN is typically 20 to 30% too narrow, by our tests."], "structure": {"cell": {"a": 5.296, "b": 9.565, "c": 5.297}, "sites": [["Ti", "2a", 0, 0, 0], ["Ti", "4k", 0.25, 0.25, 0.7498], ["Ge", "2c", 0.5, 0, 0.5], ["O", "4g", 0, 0.2047, 0], ["O", "4h", 0, 0.301, 0.5], ["O", "8l", 0.2472, 0.4593, 0.7456]], "relaxed_in": "r²SCAN", "starting_structure": "a calculated one from the Alexandria database"}, "values": {"host_band_gap_eV": 3.96, "stable_charges": null, "transition_levels": [{"charges": "+3/+2", "above_valence_band_eV": null, "below_conduction_band_eV": null}, {"charges": "+2/-1", "above_valence_band_eV": null, "below_conduction_band_eV": null}], "formation_energy_with_fermi_level_at_valence_band_top_eV": {"+3": null, "+2": -0.46, "+1": null, "0": 3.46, "-1": 5.05}, "formation_energy_with_fermi_level_in_mid_gap_eV": 3.06, "growth_for_these_energies": {"favours_the_defect": "most", "chemical_potentials_from_elements_at_0_K_eV": {"N": -1.03, "O": -2.73}, "in_equilibrium_with": ["the phases into which the crystal would decompose, in its place", "elemental Ge", "N₂ gas at 1000 K and 1 bar", "solid GeO₂ from the Materials Project"]}, "unpaired_electrons": {"+3": null, "+2": 1, "-1": 0}, "capture_of_a_carrier": {"charge_before": 0, "captures": "electron", "zero_phonon_line_eV": 2.38, "relaxation_energy_eV": null, "mean_phonon_energy_meV": null, "huang_rhys_factor": null, "classical_barrier_to_nonradiative_capture_eV": null, "emission_peak_if_radiative_eV": null, "emission_width_at_300_K_eV": null}}, "ground_state": {"method": "r²SCAN", "program": "our DFT code", "energy_above_hull_meV_per_atom": 30, "magnetic_order": "none"}, "notes_on_the_results": {"notes": ["Charges from +3 to −1 were calculated, in a supercell of 72 atoms whose images lie 9.6 Å apart. There, at one mean-value k-point, away from Γ, VASP relaxed 19 defect structures with PBEsol, and then, with r²SCAN, the best at each charge that the defect held. A relaxation stops, often at its first step in the second functional, once it is predicted to gain under 4 meV more in the first or 8 meV in the second, and that gain is counted. One that runs out of steps may have up to 50 meV left. The size correction (after Kumagai and Oba) uses a static permittivity of 21 to 34 by axis. Of three sites it is on the one that is lowest at a charge of −1, by 0.12 and 0.16 eV in PBEsol. Its other charges were started only there, and on another site its levels may differ.", "Aligned by the mean electrostatic potential, HSE06's valence-band top lies 0.69 eV below r²SCAN's, and its conduction-band bottom 0.50 eV above r²SCAN's, whose gap is 2.77 eV with the supercell's settings. Unless it is said below, a deep level stays put while those edges move, so its depth changes by that edge's shift.", "The formation energies and levels are from single points in our DFT code with r²SCAN, at the same k-point, on the structures that VASP relaxed: the perfect cell's and the defect's at charges of +3, +2, +1, 0 and −1, and also as the trapped hole distorts it. The elements' energies are our DFT code's too, as the chemical potentials are. The structures, the spins, the orbitals that decide which states count and the relaxation that follows a capture are VASP's. So are r²SCAN's own gap and band edges above.", "At a charge of −1, it has 3 Ti at 1.88 Å, where O had 3 Ti at 1.92 to 1.96 Å. At a charge of +2, with one unpaired electron and 63% of the atoms' spin on one N, it has 1 O at 1.37 Å and 1 Ti at 2.03 Å, where O had 3 Ti at 1.92 to 1.96 Å (of which 2 Ti are now 2.21 to 2.30 Å away), and one O atom has moved 1.0 Å towards the defect's site. At a charge of +3, it has 1 O at 1.26 Å and 1 Ti at 2.07 Å, where O had 3 Ti at 1.92 to 1.96 Å (of which 2 Ti are now 2.28 to 2.61 Å away), and lies 0.3 Å off the site, and one O atom has moved 1.2 Å towards the defect's site.", "These energies put the crystal 30 meV per atom above its competing phases of other formulas, which is within the functional's error, so it is taken as level with them, which narrows the chemical potentials' range or fixes them.", "At a charge of 0 the defect can capture an electron from the conduction-band bottom, which frees 2.38 eV. The energy that the atoms then give to phonons is too sensitive to the small forces that were left on the initial structure, so it isn't given, and nor is what follows from it. Any error in HSE06's gap passes into these energies. This capture is at the level (0/−1), 1.58 eV above the valence-band top and 2.38 eV below the conduction-band bottom. That isn't among the levels above, since the state at a charge of 0 didn't come out stable. In that state, with one unpaired electron and 63% of the atoms' spin on one N, it has 3 Ti at 1.97 to 2.04 Å, where O had 3 Ti at 1.92 to 1.96 Å.", "N₂ and O₂ are taken as no richer than at 1000 K and 1 bar, and all else is at 0 K. With the Fermi level near enough to the valence-band top its energy is below zero, so it would form until it had pushed the Fermi level back.", "With two or more holes, this defect may have a lower structure than the search found, since the atoms around it can then bond or move in more ways than were tried. So the values that this is likeliest to change aren't given, and the others are for the structures that were found."]}, "run_times": {"this_property": ["Our DFT code, r²SCAN single point, 8 runs: from 13 s (12 atoms, 72 k-points) to 2.1 min (72 atoms, 1 k-point, charged cell) on 4 vCPUs (Intel Xeon), summing to 8.8 min.", "Our DFT code, HSE06 single point with band energies (12 atoms, 90 k-points, bands at 4 k-points): 68 s on 16 vCPUs (AMD EPYC).", "Our DFT code, r²SCAN single point with band energies, 2 runs (12 atoms, 162 k-points): 10 s (bands at 4 k-points) and 33 s (bands at 16 k-points) on 4 vCPUs.", "Our DFT code, r²SCAN DFPT Γ-point phonons, permittivity and Born charges with their ground state (12 atoms, 5×5×5 k-mesh, further k-points of its own for the field's response): 3.0 min on 4 vCPUs (Intel Xeon Platinum 8488C).", "pydefect, finite-size charge corrections, 31 runs: 2 to 4 s each on 4 vCPUs, summing to 82 s.", "Its runs, timed or not, include those on the perfect crystal, and any on an element, but not those behind its hull of competing phases."]}}